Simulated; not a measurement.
{"formula": "W2Co9Ni", "space_group": "P4/mmm", "property": "magnetocrystalline anisotropy and orbital moments", "method": {"name": "r²SCAN with spin–orbit coupling, in the projected form, by second variation, summed by tetrahedra, without the spins' canting", "program": "dft", "known_error": "On 20 ferromagnetic metals in our tests, given their measured structures and orders, it had the measured easy direction for 16 and the anisotropy constant within a factor of two for 10, but another order can reverse its sign. r²SCAN has no unique form for spins that can tilt. On 60 random magnets with small cells, in the DFT code but with smearing, older PAW data and coarser k-meshes, the spin–orbit part in its multicollinear form, which we trust less, differed from the projected form's by a median of 21%, and had the other sign for 6."}, "notes": ["With so heavy an element, second variation can be a third off a self-consistent result.", "The anisotropy is for 0 K, and includes the dipolar energy. We haven't tested the orbital moments against measurements.", "The remaining notes are on the crystal's structure and ground state.", "r²SCAN puts the magnetic metals Cr, Fe and Co too low in energy beside many of their compounds, so one that has been made can seem unstable, most of all where that element is among its competing phases.", "r²SCAN can give a metal moments that are too large, or that the real one lacks, and can choose the wrong order."], "caution": "The crystal's structure or ground state is in some doubt; see the notes after the results.", "values": {"anisotropy_constant_MJ_per_m3": 0.79, "anisotropy_energy_meV_per_magnetic_atom": 0.083, "easy_axis": "c", "direction_is_clear_of_the_k_point_error": true, "orbital_moments_μB": {"spins along c": {"W": 0.019, "Co1": 0.068, "Co3": 0.049, "Co4": 0.066, "Ni": 0.054}, "spins along a": {"W": 0.005, "Co1": 0.067, "Co3": 0.035, "Co4": 0.074, "Ni": 0.053}}}, "structure": {"cell": {"a": 3.57, "c": 10.512}, "sites": [["W", "2g", 0, 0, 0.3299], ["Co", "1c", 0.5, 0.5, 0], ["Co", "2e", 0, 0.5, 0.5], ["Co", "2h", 0.5, 0.5, 0.3334], ["Co", "4i", 0, 0.5, 0.1583], ["Ni", "1a", 0, 0, 0]], "relaxed_in": "r²SCAN", "starting_structure": "a calculated one from the Alexandria database"}, "ground_state": {"method": "r²SCAN", "program": "dft", "energy_above_hull_meV_per_atom": 140, "magnetic_order": "antiferromagnetic", "kind_of_order_is_decided_in_this_method": false}, "notes_on_the_results": {"notes": ["In the calculated order, spins are parallel out to 3.33 Å, and opposed in all of the Co3–Co3 pairs at 3.50 Å and in none of the Co1–Co3 pairs at 3.50 Å. An element's sites are numbered as they come in the structure. The real crystal's pattern can be another.", "Spin–orbit coupling is added to the collinear state by second variation. In r²SCAN the spin moments within atomic spheres are W ±0.19, Co1 ±1.85, Co3 ±0.95, Co4 ±1.48, Ni ±0.91 μB. The magnetic atoms are taken to be those of Co1, Co3, Co4 and Ni.", "The easy axis is c. Spins at right angles to it, along a, cost 0.083 meV per magnetic atom more, so K = 0.79 MJ/m³, to within about 0.05 from the k-points and how they are summed.", "In meV per magnetic atom, the energy along a less that along c is made of +0.129 from spin–orbit coupling in second variation with smearing, −0.007 from removing the smearing and −0.039 from the dipolar fields between the atoms (without a sample's shape). Half the change in each element's spin–orbit energy is W +0.056, Co +0.038, Ni +0.001. That splits what two elements cause together equally between them, and would add up to the first part if second order were exact.", "Orbital moments are means over a site's atoms, projected on orthogonalised (Löwdin) atomic orbitals, in second variation, and positive where parallel to the atom's spin.", "The dipolar part is summed over the spin density of the run without spin–orbit coupling. It leaves out each atom's field on itself, taking an atom to be all the points that lie nearest to it.", "In its projected form, r²SCAN sees the spin density only along the direction that is being tested, so a tilt of the spins away from that direction has no exchange field. Symmetry lets the spins cant when they lie along some of these directions. The projected form leaves out the energy of that canting, which can exceed the whole anisotropy, and reverse its sign.", "The finest k-mesh has 1,296 points. The directions' energies are summed on it by tetrahedra, which have no smearing but converge more slowly with the k-mesh. The density, the spin and orbital moments and the elements' shares have a Gaussian smearing of 0.1 eV. The PAW data and the cutoff, of 561 eV, are the defaults of the DFT code.", "The remaining notes are on the crystal's structure and ground state.", "The magnetic order is undecided, since the lowest states are too close to rank with confidence."]}, "run_times": {"this_property": ["r²SCAN single point (24 atoms, 162 k-points, spin-polarised): 48 s on 8 vCPUs (Intel Xeon).", "NumPy and SciPy, dipolar sum over the spin density: 14 s on 8 vCPUs (Intel Xeon).", "r²SCAN single point with force-theorem magnetic anisotropy, continued from the converged state, 2 runs (24 atoms, 162 k-points, spin-polarised): 3.4 min and 9.3 min (1,296-point k-mesh for the non-self-consistent bands) on 8 vCPUs (Intel Xeon).", "Together these used 1.8 vCPU-hours."]}}